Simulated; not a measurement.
{"formula": "UTiF7", "space_group": "P2_1", "property": "orbital make-up of the electronic states", "method": {"name": "r²SCAN+U (U = 1 eV on uranium and 1.4 eV on Ti), with Löwdin's projections of the states", "program": "dft", "known_error": "We haven't tested it with a U on an f shell, and without a U another choice of orbitals often changes a share by 10 to 60% of itself, and typically moves a centre by 0.1 eV, or by 0.3 for an early metal's d and 0.7 for a metal's p."}, "notes": ["The DFT code projects the states on free atoms' orbitals, made orthogonal by Löwdin's method, and our own script averages over energy, so counts and shares are approximate.", "A shell's centre is the mean energy of the middle 80% of its filled states, over all its element's atoms, and its marks are the means around their 10% and 90% points. Its count includes its share of the bonds, so a formally empty shell has one too.", "What a shell has below the lowest energy that is counted, as in the 2s bands of N, O and F, is left out, so its count can be short.", "Energies are from the valence-band top, and states are counted down to −12 eV. A shell may have gaps between its marks, so its centre is a mean and needn't be a level. Weight in a distant band can pull a mark far out, and the centre too.", "The U lowers the filled states of the shell that it acts on and raises the empty ones, so these figures depend on its size.", "In reality the 5f states of U are much changed by spin–orbit coupling and by correlation, which are left out, so their figures are only a rough guide.", "The shares of the highest filled and the lowest empty state are means over any states that are degenerate with them. Those within 0.3 eV can differ, since a flatter band nearby can outweigh that state.", "The rest of the states lies in shells that aren't named, such as most elements' outer s, or in no orbital, as between the atoms. Most metals' empty p shells aren't projected on, so their neighbours' counts and shares take in part of that weight.", "The d shell of U is wide enough to take in part of the neighbours' states, so its weight in the filled states can be too high.", "The remaining notes are on the crystal's structure and ground state.", "The ground state's moments on uranium are the spins alone, without the orbital moments that spin–orbit coupling brings. The real moments on uranium, and their order, may be quite different, or they may vanish.", "In our tests on five chlorides and bromides, the gap in r²SCAN with a U was up to 1.5 eV too narrow. We have tested no fluoride, whose gap may be several eV too narrow.", "r²SCAN+U can choose the wrong magnetic order, or give one to a crystal that really has none."], "caution": "The crystal's structure or ground state is in some doubt; see the notes after the results.", "structure": {"cell": {"a": 5.968, "b": 5.783, "c": 8.191, "beta": 101.35}, "sites": [["U", "2a", 0.1636, 0, 0.1982], ["Ti", "2a", 0.312, 0.0061, 0.7276], ["F", "2a", 0.0563, 0.7768, 0.7098], ["F", "2a", 0.0513, 0.6868, 0.0184], ["F", "2a", 0.0943, 0.2747, 0.7122], ["F", "2a", 0.276, 1.0019, 0.4908], ["F", "2a", 0.3567, 0.0107, 0.9652], ["F", "2a", 0.4415, 0.2615, 0.2522], ["F", "2a", 0.4368, 0.7396, 0.2649]], "relaxed_in": "r²SCAN+U (U = 1 eV on uranium and 1.4 eV on Ti)", "starting_structure": "a guess, made by putting other elements into another crystal's structure, and relaxing or resizing it with learned potentials"}, "values": {"filled_shells": {"U 6d": {"electrons_per_atom": 1.1, "centre_eV": -6.71, "lower_mark_eV": -7.5, "upper_mark_eV": -5.4}, "U 5f": {"electrons_per_atom": 2.6, "centre_eV": -1.99, "lower_mark_eV": -6.1, "upper_mark_eV": -1.0}, "Ti 3d": {"electrons_per_atom": 1.9, "centre_eV": -3.61, "lower_mark_eV": -7.3, "upper_mark_eV": 0.0}, "F 2p": {"electrons_per_atom": 5.5, "centre_eV": -5.68, "lower_mark_eV": -7.1, "upper_mark_eV": -4.6}}, "shares_within_0.3_eV_of_the_valence_band_top_percent": {"Ti 3d": 82, "F 2p": 11, "U 5f": 5, "U 6d": 1, "the rest": 1}, "shares_within_0.3_eV_of_the_conduction_band_bottom_percent": {"U 5f": 90, "F 2p": 5, "Ti 3d": 3, "U 6d": 1, "the rest": 2}, "shares_of_the_highest_filled_state_percent": {"Ti 3d": 84, "F 2p": 14, "U 5f": 1, "the rest": 1}, "shares_of_the_lowest_empty_state_percent": {"U 5f": 92, "F 2p": 5, "Ti 3d": 1, "U 6d": 1, "the rest": 1}, "other_spins_edge_below_the_valence_band_top_eV": 4.32, "other_spins_edge_above_the_conduction_band_bottom_eV": 0.9, "top_and_bottom_have_opposite_spins": false}, "ground_state": {"method": "r²SCAN+U", "program": "dft", "energy_above_hull_meV_per_atom": 0, "magnetic_order": "ferromagnetic", "kind_of_order_is_decided_in_this_method": false}, "notes_on_the_results": {"notes": ["The remaining notes are on the crystal's structure and ground state.", "The magnetic order is undecided, since the lowest states are too close to rank with confidence.", "The electrons with a U may settle in several states, and this is the lowest that a search found in this cell."]}, "run_times": {"this_property": ["r²SCAN+U single point with density of states (18 atoms, 100 k-points, 700-point k-mesh for the density of states, spin-polarised): 2.5 min on 16 vCPUs (AMD EPYC)."]}}